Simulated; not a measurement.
{"formula": "Hf4GaP", "space_group": "I422", "property": "electric field gradients and quadrupole couplings", "method": {"name": "r²SCAN", "program": "dft", "known_error": "In our tests on 74 crystals, 83 quadrupole couplings of various elements lay typically 10% from the measured ones, and within 25% four times in five, though small ones can be far off."}, "notes": ["The gradients are for atoms at rest. Vzz is the tensor's principal value of largest size. A coupling is the size of eQVzz/h, for the isotope's tabulated quadrupole moment Q (Stone, IAEA, INDC(NDS)-0833, 2021).", "Spin–orbit coupling is left out, which can move the gradients at and beside Hf. In our tests it moved some heavy elements' by next to nothing, and Bi's in Bi₂Se₃ by over half."], "caution": "Some of these results are doubtful; see the notes after them.", "values": {"sites": {"Hf": {"Vzz_1e21_V_per_m2": -11.4, "asymmetry": 0.89, "isotope": "177Hf", "quadrupole_coupling_size_MHz": 929, "highest_NQR_line_MHz": 182}, "Ga": {"Vzz_1e21_V_per_m2": 14.2, "asymmetry": 0.0, "Vzz_axis": "along c (towards a neighbouring P)", "isotope": "69Ga", "quadrupole_coupling_size_MHz": 58.8, "highest_NQR_line_MHz": 29.4}, "P": {"Vzz_1e21_V_per_m2": 3.47, "asymmetry": 0.0}}}, "structure": {"cell": {"a": 6.531, "c": 5.216}, "sites": [["Hf", "8j", 0.1562, 0.6562, 0.25], ["Ga", "2a", 0, 0, 0], ["P", "2b", 0, 0, 0.5]], "relaxed_in": "r²SCAN", "starting_structure": "a guess, made by putting other elements into another crystal's structure, and relaxing or resizing it with learned potentials"}, "ground_state": {"method": "r²SCAN", "program": "dft", "energy_above_hull_meV_per_atom": 0, "magnetic_order": "none"}, "notes_on_the_results": {"notes": ["By Löwdin's projections, Ga's p orbital along the axis of Vzz holds 0.64 electrons, and the two across it 1.01 each on average. These counts move charge from anions to cations, so they compare only between sites with like neighbours, and to about 0.03 electron. In our tests such counts followed large changes of a gradient, but not always those of about 10%.", "At Hf and P, a coarser mesh of k-points may change the gradient by up to a quarter, or by 0.04 × 10²¹ V/m² where it is small.", "Where the asymmetry is near 1, Vzz's sign and axis say little.", "The remaining notes are on the crystal's structure and ground state.", "Learned potentials relaxed some other structures of this formula and put them higher, and DFT didn't calculate them, so one may still be lower."]}, "run_times": {"this_property": ["r²SCAN single point with electric field gradients (6 atoms, 16×16×16 k-mesh): 26 s on 16 vCPUs (AMD EPYC).", "r²SCAN single point with electric field gradients (6 atoms, 12×12×12 k-mesh): 45 s on 4 vCPUs (AMD EPYC).", "r²SCAN single point (6 atoms, 768 k-points): 34 s on 4 vCPUs (AMD EPYC).", "Together these used 12 vCPU-minutes."]}}